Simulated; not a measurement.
{"formula": "Sr2SnTe3", "space_group": "Immm", "property": "refractive index and optical absorption", "method": {"name": "r²SCAN+rVV10 by independent particles, moved to HSE06's gap, without excitons, local fields, phonons or spin–orbit coupling", "program": "dft", "known_error": "In our tests on 54 crystals with direct gaps over 1.2 eV, it missed the refractive index measured below the gap by 3% on average, while Abbe numbers were about a quarter too high, and absorption near the edge was often only half the measured."}, "notes": ["If p, d or f levels of Te form a band edge, spin–orbit coupling mixes them, which can shrink the spread between polarisations.", "The onsets share the error of HSE06's gap. In our tests on 150 semiconductors to which it gave 1 to 4 eV, HSE06 missed the measured gap by 0.3 eV on average, and was up to about 1 eV too narrow in ionic ones.", "Coordinates of k are in the reciprocal axes of the conventional cell.", "The remaining notes are on the crystal's structure and ground state.", "The gap in r²SCAN+rVV10 is typically 20 to 30% too narrow, by our tests."], "structure": {"cell": {"a": 4.647, "b": 6.563, "c": 13.991}, "sites": [["Sr", "4i", 0, 0, 0.333], ["Sn", "2a", 0, 0, 0], ["Te", "2d", 0.5, 0, 0.5], ["Te", "4j", 0.5, 0, 0.1608]], "relaxed_in": "r²SCAN+rVV10", "starting_structure": "a calculated one from the Alexandria database"}, "values": {"refractive_index_at_long_wavelengths": 3.07, "electronic_permittivity": 9.53, "refractive_index_at_589_nm": 2.94, "refractive_index_at_589_nm_by_polarisation": {"along a": 3.34, "along b": 2.23, "along c": 3.23}, "birefringence_at_long_wavelengths": 0.616, "birefringence_at_589_nm": 1.115, "abbe_number": null, "onset_of_direct_absorption_at_1_per_μm_eV": 1.67, "onset_above_band_gap_eV": 0.06, "onset_of_direct_absorption_at_10_per_μm_eV": 1.71, "direct_absorption_at_589_nm_per_μm": 26, "efficiency_of_an_ideal_solar_cell_0.5_μm_thick_by_direct_absorption_percent": 28.1}, "ground_state": {"method": "r²SCAN+rVV10", "program": "dft", "energy_above_hull_meV_per_atom": 38, "magnetic_order": "none"}, "notes_on_the_results": {"notes": ["Every transition is moved up by 0.25 eV, which makes the least direct gap 1.67 eV, as in HSE06. The band gap in HSE06 is 1.61 eV, and without phonons nothing is absorbed between the two.", "The transition across r²SCAN+rVV10's least direct gap, at the zone-boundary point k = (0.5, 0.5, 0), is allowed: its Kane energy 2|p|²/m is 7.57 eV, as a mean over polarisations (0.26 along a, 22 along b and 0.00 along c).", "Some polarisation reaches 1 per μm at 1.67 eV, and at 1.86 eV all of them do, a spread of 0.19 eV. By axis, it is first reached at 1.86 eV along a, 1.67 eV along b and 1.83 eV along c.", "Up to 9 eV, the mean ε₂, smoothed, has peaks of 12 at 1.9 eV and 16 at 3.9 eV.", "Light of 589 nm lies above the direct gap, so the index there is the real part of a complex one, which we haven't tested and which can change fast with the wavelength. The mean index doesn't rise from 656 nm to 486, where it is 4.00 and 3.07, so it has no Abbe number.", "The mean indices, the absorption, its onsets and the efficiency are from n and k averaged over the three principal polarisations, whose permittivities are the eigenvalues of the complex tensor. The electronic permittivity is the mean of those eigenvalues in the static limit, and so needn't be the mean index squared. At 589 nm the three polarisations have indices of 2.23, 3.23 and 3.34, and coefficients 4πk/λ of 76, 0.79 and 0.77 per μm. Where the polarisations differ much, a real film or powder can be far from their mean, depending on its grains' size and orientation. Strong transitions at lower photon energies push at least one polarisation's ε₁ near or below zero there. Local fields and those transitions' lifetimes would move and weaken that resonance, so the values at this wavelength are only rough.", "Sunlight (AM1.5G) offers 25.1 mA/cm² above the band gap of 1.61 eV, of which a film 500 nm thick on a mirror, with no reflection at its front, absorbs 23.2 by direct transitions. With only the radiative loss of a perfect absorber with that gap, a film's efficiency would be 28.1%.", "Spin–orbit coupling, which is left out, narrows the band gap by 0.06 eV, but hardly changes the least direct one."]}, "run_times": {"this_property": ["HSE06 single point with band energies (6 atoms, 72 k-points, bands at 5 k-points): 23 s on 16 vCPUs (AMD EPYC).", "r²SCAN+rVV10 single point with independent-particle optics, 2 runs (6 atoms, 72 k-points): 22 s (1 k-point for the optics, 21 empty bands) and 2.3 min (47 empty bands) on 4 vCPUs (AMD EPYC).", "Together these used 17 vCPU-minutes."]}}